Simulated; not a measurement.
{"formula": "Hg2GeSiAs4", "space_group": "I-4", "property": "Seebeck coefficient against doping and temperature", "of": {"carriers": "holes"}, "method": {"name": "Boltzmann equation at a constant relaxation time, on r²SCAN's bands with spin–orbit coupling and without rVV10", "program": "The DFT code and BoltzTraP2 26.3.1", "known_error": "In our tests on six undoped semimetals at 300 K, it had the wrong sign in four, and missed the measured coefficients by 9 to 177 μV/K. In later tests with the DFT code on ScAs and WSi₂, whose bands overlap by over 1 eV, it had the right signs, and missed their small coefficients by up to 7 μV/K. In our tests on 18 doped crystals with gaps under 1 eV in r²SCAN, it missed 76 measured coefficients by 24 μV/K in the median, and nine in ten by under 100."}, "notes": ["BoltzTraP2 interpolated the bands from 355 k-points that symmetry leaves distinct, and misses further points near the edges by about 2 meV.", "The undoped values hang on the gap, and the coefficient above all on the assumption that electrons and holes have the same relaxation time.", "Each mass is that of one parabolic band with as many holes and the same conductivity or Seebeck coefficient. Those are of the holes alone, and count the undoped crystal's own among them.", "The values without an axis are for grains of all orientations side by side.", "While one sign of carrier conducts, the coefficient depends on how the relaxation time changes with energy, and not on its length. The second set of values has scattering in proportion to the density of states, which in doped crystals missed measurements by more, nearly always falling short, and sometimes had the wrong sign.", "Doping only moves the Fermi level in the static crystal's bands, which is crude at 10²¹ per cm³. Phonon drag and polarons are left out, and whether the crystal can be so doped or so heated isn't calculated."], "caution": "Some of these results are doubtful; see the notes after them.", "values": {"net_doping_per_cm3": [1e+18, 1e+19, 1e+20, 1e+21], "seebeck_coefficient_microvolt_per_K": {"300 K": [26, 173, 90, 40], "600 K": [-25, 123, 166, 76], "900 K": [-39, 36, 207, 107]}, "seebeck_coefficient_with_scattering_by_density_of_states_microvolt_per_K": {"300 K": [-142, -79, 17, 0], "600 K": [-81, -126, -65, 2], "900 K": [-54, -77, -133, -10]}, "seebeck_coefficient_by_axis_microvolt_per_K": {"a": {"300 K": [72, 189, 88, 40], "600 K": [-14, 150, 164, 77], "900 K": [-39, 45, 208, 108]}, "c": {"300 K": [-20, 144, 95, 40], "600 K": [-37, 82, 170, 75], "900 K": [-38, 22, 204, 106]}}, "conductivity_over_relaxation_time_1e18_per_ohm_m_s": {"300 K": [0.46, 1.2, 7.6, 49], "600 K": [1.4, 1.5, 6.9, 46], "900 K": [2.8, 2.6, 6.4, 42]}, "conductivity_over_relaxation_time_by_axis_1e18_per_ohm_m_s": {"a": {"300 K": [0.35, 1.2, 7.8, 47], "600 K": [1.2, 1.3, 7.0, 44], "900 K": [2.5, 2.3, 6.2, 41]}, "c": {"300 K": [0.69, 1.3, 7.1, 54], "600 K": [1.9, 1.8, 6.9, 50], "900 K": [3.3, 3.0, 6.6, 45]}}, "undoped_seebeck_coefficient_microvolt_per_K": {"300 K": -52, "600 K": -41, "900 K": -47}, "undoped_seebeck_coefficient_with_scattering_by_density_of_states_microvolt_per_K": {"300 K": -118, "600 K": -74, "900 K": -51}, "undoped_seebeck_coefficient_by_axis_microvolt_per_K": {"a": {"300 K": -33, "600 K": -36, "900 K": -48}, "c": {"300 K": -69, "600 K": -48, "900 K": -44}}, "undoped_conductivity_over_relaxation_time_1e18_per_ohm_m_s": {"300 K": 0.52, "600 K": 1.5, "900 K": 2.8}, "undoped_conductivity_over_relaxation_time_by_axis_1e18_per_ohm_m_s": {"a": {"300 K": 0.37, "600 K": 1.3, "900 K": 2.5}, "c": {"300 K": 0.83, "600 K": 2.0, "900 K": 3.4}}, "undoped_carriers_of_each_sign_per_cm3": {"300 K": 7.3e+17, "600 K": 2.9e+18, "900 K": 7.4e+18}, "fermi_level_below_the_valence_band_top_eV": {"300 K": [-0.03, 0.03, 0.14, 0.37], "600 K": [-0.1, -0.04, 0.11, 0.35], "900 K": [-0.16, -0.11, 0.05, 0.32]}, "conductivity_mass_in_electron_masses": {"300 K": [0.21, 0.24, 0.37, 0.57], "600 K": [0.33, 0.34, 0.41, 0.61], "900 K": [0.43, 0.43, 0.47, 0.67]}, "seebeck_mass_in_electron_masses": {"300 K": [0.35, 0.41, 0.69, 1.3], "600 K": [0.6, 0.62, 0.8, 1.3], "900 K": [0.82, 0.83, 0.94, 1.3]}, "highest_power_factor_over_relaxation_time_1e10_W_per_m_K2_s": {"300 K": 7.7, "600 K": 27, "900 K": 49}, "doping_at_that_power_factor_per_cm3": {"300 K": 1e+21, "600 K": 8e+20, "900 K": 8e+20}, "seebeck_coefficient_at_that_power_factor_microvolt_per_K": {"300 K": 40, "600 K": 85, "900 K": 120}, "with_a_coefficient_of_at_least_100_microvolt_per_K": {"highest_power_factor_over_relaxation_time_1e10_W_per_m_K2_s": {"300 K": 5.8, "600 K": 27}, "doping_at_that_power_factor_per_cm3": {"300 K": 7e+19, "600 K": 5e+20}, "seebeck_coefficient_at_that_power_factor_microvolt_per_K": {"300 K": 100, "600 K": 101}}, "gap_of_these_bands_eV": 0.02}, "structure": {"cell": {"a": 5.916, "c": 11.156}, "sites": [["Hg", "2a", 0, 0, 0], ["Hg", "2c", 0, 0.5, 0.25], ["Ge", "2b", 0, 0, 0.5], ["Si", "2d", 0, 0.5, 0.75], ["As", "8g", 0.2171, 0.2558, 0.6277]], "relaxed_in": "r²SCAN+rVV10", "starting_structure": "a calculated one from the Open Quantum Materials Database"}, "ground_state": {"method": "r²SCAN+rVV10", "program": "dft", "energy_above_hull_meV_per_atom": 47, "magnetic_order": "none"}, "notes_on_the_results": {"notes": ["The undoped crystal's own electrons and holes change the coefficient by 10 μV/K or more up to 10¹⁹ per cm³ at 300 K, up to 10¹⁹ at 600 K and up to 10²⁰ at 900 K, and the second set's often at heavier doping and lower temperature too. Those values, of which some even have their sign reversed, hang on the gap, and on giving electrons and holes the same relaxation time. r²SCAN usually makes a gap too narrow.", "The bands have a gap of 0.02 eV, against a gap or overlap of under 0.05 eV without spin–orbit coupling. A narrow gap or an overlap can change much with the method, and these results with it.", "Within 0.3 eV of their top, the valence bands have maxima at a point near k = (0.06, 0, 0) (one valley, in one spin–orbit branch), at a point near k = (0.03, 0.03, 0) (one valley, in one spin–orbit branch, 0.04 eV lower) and at Γ (one valley, 0.28 eV lower). Here k is in the reciprocal axes of the conventional cell. Valleys with a barrier of under 15 meV between them count as one. Where the coupling parts the spins, a valley that is named for a point may lie beside it.", "If the real crystal has a gap, even HSE06 may leave it too narrow or closed, since the structure was relaxed without one, which can move the bonds that set it.", "The highest power factor is sought among the dopings of 10¹⁷ to 10²¹ per cm³ that give the coefficient the carriers' own sign, and leave the Fermi level within 0.5 eV of the gap. At 300 K it is still rising at one of those limits. At 300 and 600 K its coefficient is under 100 μV/K in size, so the carriers' own conduction of heat would leave a poor thermoelectric.", "The remaining notes are on the crystal's structure and ground state.", "The ground state's bands, in r²SCAN+rVV10, touch or overlap only slightly, and that functional can close a real gap."]}, "run_times": {"this_property": ["r²SCAN single point, 2 runs (8 atoms): 8 s (4×4×4 k-mesh) and 14 s (200 k-points) on 4 vCPUs (AMD EPYC).", "r²SCAN single point with band energies, 4 runs (8 atoms, 128 k-points): from 12 s (bands at 18 k-points) to 30 s (bands at 98 k-points) on 4 vCPUs (AMD EPYC), summing to 73 s.", "r²SCAN single point with band energies (8 atoms, 128 k-points, bands at 545 k-points): 30 s on 16 vCPUs (AMD EPYC).", "r²SCAN+SOC single point with band energies, 4 runs (8 atoms, 5×5×5 k-mesh): from 14 s (bands at 34 k-points) to 38 s (bands at 171 k-points) on 16 vCPUs (AMD EPYC), summing to 1.9 min.", "BoltzTraP2, band interpolation and Boltzmann transport (8 atoms, 10 bands, 355 irreducible k-points): 11 s on 4 vCPUs (AMD EPYC).", "BoltzTraP2, band interpolation and search for valleys (8 atoms, 10 bands, 355 irreducible k-points): 9 s on 4 vCPUs (AMD EPYC).", "Together these used 46 vCPU-minutes."]}}